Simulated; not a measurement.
{"formula": "YCoGa", "space_group": "Pnma", "property": "magnetic ordering temperature, exchange couplings and magnons", "method": {"name": "r²SCAN linear response, with a classical Monte Carlo", "program": "The DFT code and UppASD 6.0.2"}, "notes": ["The spins are turned slightly, with all the electrons free to relax, and the energy is mapped on E = −Σ J e·e over pairs of unit vectors, so a positive J favours parallel spins.", "The model leaves out anisotropy, which can hold a collinear order against a small gain.", "The Curie–Weiss temperature is much rougher than an ordering temperature, and can have the wrong sign where couplings compete.", "A coupling's neighbours are the number of such pairs that an atom of its first site has, on average.", "The remaining notes are on the crystal's structure and ground state.", "A crystal with this formula and space group has been made, but this one began from another, predicted structure, and needn't have the same arrangement of atoms.", "r²SCAN puts the magnetic metals Cr, Fe and Co too low in energy beside many of their compounds, so one that has been made can seem unstable, most of all where that element is among its competing phases.", "A non-collinear magnetic order, of which none was calculated, may be lower.", "r²SCAN can give a metal moments that are too large, or that the real one lacks, and can choose the wrong order."], "caution": "Some of these results are doubtful; see the notes after them.", "structure": {"cell": {"a": 7.214, "b": 4.418, "c": 6.85}, "sites": [["Y", "4c", 0.0206, 0.25, 0.1956], ["Co", "4c", 0.3446, 0.25, 0.9285], ["Ga", "4c", 0.1938, 0.25, 0.6041]], "relaxed_in": "r²SCAN", "starting_structure": "a calculated one from the Open Quantum Materials Database"}, "values": {"neel_temperature_K": null, "mean_field_temperature_K": null, "curie_weiss_temperature_K": -320, "model_keeps_the_order": false, "magnon_bandwidth_meV": null, "mean_spins_with_what_they_induce_μB": {"Co": 1.19}, "chief_couplings": [{"pair": "Co–Co", "distance_Å": 3.3, "neighbours": 2, "spins": "parallel", "J_meV": 15.6}, {"pair": "Co–Co", "distance_Å": 4.3, "neighbours": 4, "spins": "opposed", "J_meV": -15.0}, {"pair": "Co–Co", "distance_Å": 4.36, "neighbours": 2, "spins": "opposed", "J_meV": -11.9}, {"pair": "Co–Co", "distance_Å": 4.42, "neighbours": 2, "spins": "parallel", "J_meV": -20.7}, {"pair": "Co–Co", "distance_Å": 5.69, "neighbours": 2, "spins": "opposed", "J_meV": -2.0}, {"pair": "Co–Co", "distance_Å": 7.58, "neighbours": 4, "spins": "opposed", "J_meV": 2.6}]}, "ground_state": {"method": "r²SCAN", "program": "dft", "energy_above_hull_meV_per_atom": 52, "magnetic_order": "antiferromagnetic"}, "notes_on_the_results": {"notes": ["In this calculation it is a metal.", "All of one atom's couplings add up to: Co +92.9 meV. In such a sum each counts as positive where it favours this order. The model fades them out between 12 and 24 Å, and each sum is of the faded ones, though the chief couplings are given whole. Couplings that aren't listed change these sums markedly. In the model, parallel spins lie 88 meV per spin above this order, with the structure held.", "Cooled in UppASD, the model ends in a spiral or canted state, 10 meV per spin below this order. That gain is 18.3% of the cooled state's energy. In that state the Co–Co pairs at 4.30 Å that are opposed in this order have a mean cosine of −0.43, and the Co–Co pairs at 4.42 Å that are parallel in this order have a mean cosine of −0.62.", "In a classical Monte Carlo (UppASD) the cooled state orders at 300 K, against 438 K in mean field. Since that state isn't the collinear order that was calculated, neither of its temperatures is given as a value. Couplings from small turns may not hold so far from the calculated order, so they suggest only that turning some spins would lower it. Moments this small change their size as they turn, which the model leaves out, so the temperatures may be wrong by a factor of two or more.", "The response is on a k-mesh of 432 points, with a smearing of 0.1 eV.", "A metal's distant couplings converge slowly. In our test on 142 metals of up to 16 atoms, by the force theorem, a k-mesh 1.5 times as fine, with the couplings faded out by 36 Å, changed the mean-field temperature by a median 1%. It changed those stiffnesses and magnon speeds that we would give as values by a median 3%, and one in ten by over 14%, and it reversed the order's stability against small turns in 9 of the metals.", "The remaining notes are on the crystal's structure and ground state.", "Learned potentials relaxed some other structures of this formula and put them higher, and DFT didn't calculate them, so one may still be lower."]}, "run_times": {"this_property": ["r²SCAN single point (12 atoms, 72 k-points, spin-polarised, light settings): 11 s on 4 vCPUs (AMD EPYC).", "r²SCAN single point with exchange couplings (12 atoms, 432 k-points, spin-polarised): 8.0 min on 16 vCPUs (Intel Xeon).", "UppASD, classical Heisenberg Monte Carlo temperature scan with the model's ground state (4 spins and 2,116 couplings per cell, supercells of some thousands of spins): 12 min on 2 vCPUs (AMD EPYC).", "Together these used 2.6 vCPU-hours."]}}